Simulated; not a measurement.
{"film": "amorphous In–Zn oxide (In:Zn = 5:1)", "defect": "an oxygen vacancy", "method": "Plane-wave PAW DFT in VASP 6.6.1, with the potentials In_d, Ga_d_GW, Zn, O and H, at 450 eV, in a periodic amorphous cell of about 72 metal atoms, made self-consistent at the one k-point (¼, ¼, ¼). Each run begins with a rough one in PBEsol, which in a charged cell gives a BRMIX warning, as it starts from neutral atoms. Every run is a single point at a structure that r²SCAN relaxed in our DFT code, in a cell that a learned potential had quenched. A defect's structure is a minimum from a search about one site. It needn't be the lowest there, nor its charge the stable one. The cell has one defect for about 100 O, and a uniform background cancels any charge. Its O are matched to the perfect film's by the least movement, which also names any vacant site, and a distance from the defect is from the nearest of that site and its H. r²SCAN and LAK are meta-GGAs, and HSE06 is a screened hybrid. A quadrupole coupling, as NMR sees it, is C_Q = eQV_zz/h, where V_zz is the largest principal value in size of the electric field gradient at the nucleus, with the atoms at rest and no spin. η is that tensor's asymmetry, from 0 to 1, and near 1 the sign of C_Q means little. Q is 2.85783 for ²H, −25.58 for ¹⁷O, 772 for ¹¹⁵In, 107 for ⁷¹Ga and 122 for ⁶⁷Zn, in mb (Pyykkö, Mol. Phys. 116, 1328, 2018), the last good to 8%. The cores are frozen, so their polarisation is left out. The atoms described are any H, any hydroxyl's O, the nearest metal to any H on metal and, where electrons are trapped, the nearby metal or pair of metals whose spheres gain most s electrons in r²SCAN. Beside an H, those must also match the metals that hold the electrons in our DFT code. If that leaves no O or no metal, the most changed one is added, which is that within 4 Å whose 1s level the defect moves most, up or down. In, Ga and Zn count as bonded to O within 2.65, 2.35 and 2.5 Å, and to H within 2.45, 2.2 and 2.25, and H to O within 1.3.", "film's_making": "The film is modelled by 7 cubic, periodic and stoichiometric cells of 174 atoms, with no surface and no hydrogen of their own. A learned potential cooled each from a melt, at 30 K/ps from 1,900 to 700 K, at no pressure. Most compositions were cooled more slowly, but those like this one then tend to crystallise. 1 more of this film's cells was dropped for beginning to crystallise. r²SCAN relaxed the cells to zero pressure, though a cube keeps a shear stress of about 1 GPa, and aged them: it put a vacancy (neutral, and +2) or a proton at each O, or a hydride beside each metal atom, relaxed, undid that and relaxed again, and kept any form that was over 0.04 eV lower with no O–O or metal–metal bond. A wider search can still find lower ones. A sputtered or ALD film isn't made so, and its structure may differ.", "known_errors": "Against PySCF's r²SCAN with all electrons in 11 small molecules, the gradients at In, Ga and Zn were on average 10 to 12% too small with the usual potentials, and 2 to 4% with semicore ones, which free the next s and p shells. With either they were about 4% too small at O, and 3% too large at H. In four cells of amorphous InGaZnO₄, semicore potentials raised In's by 10%, Ga's by 9% and Zn's by 4%. No value here is corrected for that. In five defects' cells with the usual potentials, a cutoff of 600 eV or four k-points moved an element's in r²SCAN by under 1% on average. No larger cell was tried, and no second code has repeated a film.", "lab_check": "Against seven measured couplings of Zn, Ga and O in crystalline oxides and hydroxides, r²SCAN's median miss was 20%, which misses our bar of 15%, LAK's 20% and HSE06's 18%. r²SCAN's were 20 to 26% too small at three Ga, 43% at the one Zn, and up to 17% too large at three O. With semicore potentials, which we tried afterwards, its median miss was 18%. We found none at In or H, or in a film.", "series": "Quadrupole couplings: oxygen vacancies in amorphous In–Zn oxide (In:Zn = 5:1)", "cell": {"name": "cell 1, site 108", "atoms_with_no_defect": "In60 Zn12 O102", "side_Å": 13.3, "film's_density_g/cm³": 6.63}, "charge": "0", "metals_about_the_vacant_site_in_the_perfect_film": "In4", "atoms_within_4_Å_of_the_defect_or_described_below,_by_their_numbers_in_this_cell,_xyz_in_Å": "the vacant site: 0.00 0.00 0.00; In 8: -0.85 1.16 -1.56; In 32: 1.27 1.81 0.23; In 56: 2.02 -1.57 -0.20; O 75: 1.02 -1.81 1.60; In 33: -1.02 -1.81 1.69; O 102: 2.87 0.14 0.60; O 106: 0.98 1.26 2.46; O 121: -2.30 -2.14 0.01; O 149: -1.55 -0.54 -2.69; O 95: 1.87 -1.40 -2.19; Zn 70: 2.16 -0.30 2.45; O 144: -2.68 1.87 -0.75; O 119: 2.17 2.03 -1.77; O 135: -1.30 -0.67 3.37; O 151: -0.34 3.67 0.43; O 142: -2.00 1.79 2.74; In 22: 0.25 -1.68 -3.44; In 18: -2.25 2.98 1.03", "about_this_form": ["This form is a minimum in r²SCAN, but not in HSE06. Relaxing it in HSE06 in our DFT code led to another structure, with a move of 0.6 Å. All values here, HSE06's included, are at r²SCAN's structure.", "In r²SCAN this form's highest filled level lies 0.3 to 0.7 eV under the conduction edge. ", "The perfect film here is a lower form of the cell, to which the search for this defect led."], "nuclei": [{"nucleus": "¹⁷O of atom 119", "is": "the most changed O within 4 Å", "neighbours_(and_how_many_O_each_metal_has)": "In at 2.09 Å (6 O), In at 2.11 Å (6 O), In at 2.19 Å (5 O)", "from_the_defect_Å": 3.45, "in_the_perfect_film": "In at 2.10 Å (5 O), In at 2.18 Å (5 O), In at 2.33 Å (6 O)", "moved_from_there_Å": 1.07, "in_the_perfect_film_in_r²SCAN": {"C_Q_MHz": 5.57, "η": 0.69}, "C_Q_MHz": {"r²SCAN": 5.22, "LAK": 4.78, "HSE06": 5.46}, "η": {"r²SCAN": 0.69, "LAK": 0.73, "HSE06": 0.69}}, {"nucleus": "¹¹⁵In of atom 8", "is": "a metal with a share of the trapped electrons", "neighbours": "O at 2.12, 2.16 and 2.23 Å; nearest metal In at 2.84 Å", "from_the_defect_Å": 2.12, "in_the_perfect_film": "O at 2.13, 2.14, 2.18, 2.22 and 2.26 Å; nearest metal In at 3.10 Å", "moved_from_there_Å": 0.11, "s_electrons_gained_in_r²SCAN": 0.16, "in_the_perfect_film_in_r²SCAN": {"C_Q_MHz": 160, "η": 0.57}, "C_Q_MHz": {"r²SCAN": 169, "LAK": -184, "HSE06": -182}, "η": {"r²SCAN": 0.98, "LAK": 0.88, "HSE06": 0.94}}, {"nucleus": "¹¹⁵In of atom 32", "is": "a metal with a share of the trapped electrons", "neighbours": "O at 2.10, 2.19, 2.32, 2.34 and 2.47 Å; nearest metal In at 2.84 Å", "from_the_defect_Å": 2.22, "in_the_perfect_film": "O at 2.10, 2.17, 2.21, 2.23, 2.31 and 2.33 Å; nearest metal In at 3.10 Å", "moved_from_there_Å": 0.3, "s_electrons_gained_in_r²SCAN": 0.09, "in_the_perfect_film_in_r²SCAN": {"C_Q_MHz": 137, "η": 0.94}, "C_Q_MHz": {"r²SCAN": -256, "LAK": -267, "HSE06": -270}, "η": {"r²SCAN": 0.86, "LAK": 0.83, "HSE06": 0.87}}], "other_atoms_within_4_Å": {"columns": "the atom (and its neighbours), its distance from the defect in Å, C_Q in MHz in the perfect film in r²SCAN, the same here in r²SCAN, LAK and HSE06, and η here in r²SCAN", "rows": ["In 56 (4 O, was 5 O) 2.57 -267 354 348 370 0.53", "O 75 (In2Zn, was In3Zn) 2.62 -1.22 3.53 3.36 3.72 0.52", "In 33 (4 O, was 5 O) 2.68 252 307 302 326 0.24", "O 102 (In3Zn) 2.93 -2.30 2.89 2.72 3.08 0.60", "O 106 (In2Zn2) 2.93 2.04 1.79 1.67 1.90 0.57", "O 121 (In3) 3.15 5.83 6.24 5.81 6.57 0.57", "O 149 (In4) 3.15 2.61 2.54 2.31 2.71 0.70", "O 95 (In3) 3.20 5.34 5.85 5.39 6.14 0.24", "Zn 70 (4 O) 3.28 -17.8 -20.5 -20.7 -21.3 0.82", "O 144 (In3) 3.35 3.32 4.05 3.70 4.27 0.17", "O 135 (In3) 3.67 5.54 5.42 5.12 5.64 0.63", "O 151 (In3Zn, was In2Zn) 3.71 3.73 3.12 2.86 3.33 0.37", "O 142 (In4) 3.84 -2.42 -2.73 -2.58 -2.84 0.27", "In 22 (6 O) 3.84 185 190 188 200 0.64", "In 18 (6 O) 3.88 -127 154 152 162 0.88"]}, "run_times": ["r²SCAN ground state, with core levels and field gradients, in VASP, 2 runs (173 to 174 atoms): 604 to 658 s each on 16 vCPUs (AMD EPYC, Intel Xeon).", "LAK ground state, with core levels and field gradients, in VASP (173 atoms): 622 s on 16 vCPUs (Intel Xeon).", "HSE06 ground state, with core levels and field gradients, in VASP (173 atoms): 3,444 s on 16 vCPUs (AMD EPYC)."]}